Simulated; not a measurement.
{"formula": "MgTiSn(PO4)3", "space_group": "R3c", "property": "effective masses", "method": {"name": "r²SCAN+U without spin–orbit coupling or phonons, as the bare bands' conductivity masses, averaged over each edge's carriers at 300 K", "program": "The DFT code and BoltzTraP2 26.3.1"}, "notes": ["A carrier's mass is the harmonic mean over directions.", "The distance to the next band is the least at one k-point, among the states within 0.1 eV of the edge.", "A density-of-states mass is that of one band with both spins which would hold as many carriers.", "The moments are held in their order, which a real crystal may have lost at 300 K. Another order, even of nearly the same energy, can halve or double a heavy mass.", "Values are capped at 50 mₑ. A heavier mass is only rough, and the interpolation's noise can make it far too light.", "These masses can depend strongly on the U, and with the same U two codes differed by a quarter in one of our tests. Real carriers in such a crystal may hop as small polarons, which are left out.", "The remaining notes are on the crystal's structure and ground state.", "r²SCAN+U can choose the wrong magnetic order, or give one to a crystal that really has none.", "A U can give moments to a compound with one d electron that really has none, as it does the metal SrVO₃, and VO₂, whose ions really pair."], "caution": "Some of these results are doubtful; see the notes after them.", "structure": {"cell": {"a": 8.684, "c": 20.731}, "sites": [["Mg", "6a", 0, 0, -0.0003], ["Ti", "6a", 0, 0, 0.1394], ["Sn", "6a", 0, 0, 0.3516], ["P", "18b", -0.0012, 0.2975, 0.2446], ["O", "18b", 0.013, 0.1789, 0.9208], ["O", "18b", 0.1304, 0.4647, 0.9732], ["O", "18b", 0.1409, 0.4605, 0.8517], ["O", "18b", 0.1637, 0.4832, 0.2374]], "relaxed_in": "r²SCAN+U (U = 1.4 eV on Ti)", "starting_structure": "a calculated one from the Materials Project"}, "values": {"electron_mass_mₑ": 0.55, "electron_masses_by_direction_mₑ": {"in the ab plane": 0.54, "along c": 0.59}, "electron_density_of_states_mass_mₑ": 0.54, "effective_density_of_conduction_states_at_300_K_per_cm3": 9.9e+18, "conduction_bottom_at": "Γ", "distance_to_the_next_conduction_band_of_its_spin_eV": 0.32, "distance_to_the_conduction_bottom_of_the_other_spin_eV": 0.0, "hole_mass_mₑ": 47, "hole_masses_by_direction_mₑ": {"in the ab plane": "over 50", "along c": 40}, "hole_density_of_states_mass_mₑ": 12, "effective_density_of_valence_states_at_300_K_per_cm3": 1e+21, "valence_top_at": "Γ", "distance_to_the_next_valence_band_of_its_spin_eV": 0.0, "distance_to_the_valence_top_of_the_other_spin_eV": 2.68}, "ground_state": {"method": "r²SCAN+U", "program": "dft", "energy_above_hull_meV_per_atom": 39, "magnetic_order": "ferromagnetic", "kind_of_order_is_decided_in_this_method": false}, "notes_on_the_results": {"notes": ["Holes, whose edge lies at Γ: 50 mₑ in the ab plane and 40.4 along c, with a harmonic mean of 46.6. Their density-of-states mass, that of one band with both spins which would hold as many carriers as all their valleys do, is 11.9 mₑ. At the edge's own wavevector, the next band of its spin lies 0.09 eV lower. Among the states within 0.1 eV of the edge, that vertical distance falls to zero. The other spin's edge lies about 2.68 eV lower.", "The interpolation failed our checks on a uniform k-mesh of 125 points, so these masses are from one of 343, with any finer points near the band edges.", "The remaining notes are on the crystal's structure and ground state.", "The magnetic order is undecided, since the lowest states are too close to rank with confidence."], "on_the_method": {"known_error": "We have no test on magnets or on bands as narrow as its holes', whose masses depend strongly on the functional and the U, and whose real carriers often hop as small polarons."}}, "run_times": {"this_property": ["r²SCAN+U single point with band energies, 10 runs (36 atoms, 128 k-points, spin-polarised): from 47 s (bands at 19 k-points) to 5.8 min (bands at 320 k-points) on 16 vCPUs (AMD EPYC), summing to 28 min.", "BoltzTraP2, band interpolation and Boltzmann transport, 2 runs (36 atoms, 6 bands): 6 s (139 irreducible k-points) and 6 s (376 irreducible k-points) on 4 vCPUs (AMD EPYC).", "Together these used 7.6 vCPU-hours."]}}